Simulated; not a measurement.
{"formula": "NiSnF4", "space_group": "C2", "property": "magnetic ground state among collinear orders", "method": {"name": "r²SCAN+U+rVV10 (U = 2.4 eV on Ni)", "program": "dft", "known_error": "On oxides and halides with a U in our tests, it told rightly whether a magnet has a net moment or is an antiferromagnet in 158 of 184, missed measured ordered moments by 0.3 μB on average, and gave an order to 10 of 11 that really have none. Its competing phases and elements may have used any of our builds. Put on one zero, their energies agreed within 0.13 meV per atom in nine of ten, but about one magnetic run in fifty ended in another state."}, "notes": ["The moments are spins alone, and a site's is that within a sphere whose radius is about 0.4 of its atom's shortest bond.", "A label such as Ni1 counts that element's sites, in the structure's order.", "The values with spin–orbit coupling rest on a further run, with no atom moved and the spins started along c. All the others leave it out.", "In our tests on five chlorides and bromides, the gap in r²SCAN with a U was up to 1.5 eV too narrow. We have tested no fluoride, whose gap may be several eV too narrow."], "caution": "Some of these results are doubtful; see the notes after them.", "values": {"magnetic_order": "ferrimagnetic", "kind_of_order_is_decided_in_this_method": true, "net_moment_μB_per_formula_unit": 0.0, "site_moments_μB": {"Ni1": 1.73, "Ni2": -1.74}, "with_spin_orbit": {"sizes_of_spin_moments_μB": {"Ni": 1.73}}, "without_it_on_the_same_k_points": {"sizes_of_spin_moments_μB": {"Ni": 1.73}}, "list_of_orders": [{"order": "the ground state's order (spins opposed in all of the Ni1–Ni2 pairs at 3.54 Å, all at 3.78 Å and all at 6.22 Å)", "energy_meV_per_magnetic_atom": -11.3}, {"order": "spins opposed in all of the Ni1–Ni2 pairs at 3.54 Å, all at 3.78 Å and none at 6.22 Å", "energy_meV_per_magnetic_atom": -11.1}, {"order": "spins opposed in none of the Ni1–Ni2 pairs at 3.54 Å, all at 3.78 Å and half at 6.22 Å", "energy_meV_per_magnetic_atom": -8.4}, {"order": "spins opposed in half of the Ni1–Ni2 pairs at 3.54 Å, half at 3.78 Å and all at 6.22 Å", "energy_meV_per_magnetic_atom": -6.1}, {"order": "parallel spins", "energy_meV_per_magnetic_atom": 0}]}, "structure": {"cell": {"a": 13.128, "b": 5.446, "c": 4.887, "beta": 109.1}, "sites": [["Ni", "2a", 0, 0, 0], ["Ni", "2b", 0, 0.4713, 0.5], ["Sn", "4c", 0.2127, 0.6195, 0.237], ["F", "4c", 0.057, 0.7301, 0.2949], ["F", "4c", 0.0661, 0.2432, 0.2983], ["F", "4c", 0.1403, 0.455, 0.8318], ["F", "4c", 0.1515, 0.9372, 0.9743]], "relaxed_in": "r²SCAN+U+rVV10 (U = 2.4 eV on Ni)", "starting_structure": "a calculated one from the Alexandria database"}, "ground_state": {"method": "r²SCAN+U+rVV10", "program": "dft", "energy_above_hull_meV_per_atom": 47}, "notes_on_the_results": {"notes": ["By their coarse meshes of k-points, the list's energies can be several meV off.", "Another structure of this formula, one from Alexandria in space group P-1, lies 31 meV per atom below the crystal.", "Its opposed Ni moments are equal, as in an antiferromagnet, and it counts as ferrimagnetic only because no symmetry relates their sites. Spins are opposed in all of the Ni1–Ni2 pairs at 3.54 Å and in all at 3.78 Å.", "This is the lowest state found from 11 collinear starts. The list's distances and energies, per Ni, are from rougher runs with fewer k-points, on the structure relaxed from parallel spins. With the two compared states relaxed and with the full k-points, this state lies 11.6 meV per Ni below parallel spins. The list leaves out further states, from −5.8 up."]}}